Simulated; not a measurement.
{"formula": "RbAgTiF6", "space_group": "P312", "property": "Bader charges", "method": {"name": "r²SCAN, with Bader's analysis of the density", "program": "our DFT code", "known_error": "In our tests on over 100 crystals, our DFT code's and VASP's mean charges of an element differed by 0.01 e in the median, and by about 0.3 e at most, in perchlorates, where our DFT code's match a calculation with all the electrons."}, "notes": ["A Bader charge is not an oxidation state: in a salt it's usually smaller, and in an alloy it also counts how the atoms share the space.", "Our own script averages the atoms' charges, and gives any maximum of the density on a bond between two like atoms of a non-metal or metalloid to those atoms.", "The remaining notes are on the crystal's structure and ground state.", "r²SCAN puts Cu's and Ag's filled d levels too high, so such a compound's gap is typically 1 to 2 eV too narrow, and can close."], "structure": {"cell": {"a": 5.962, "c": 5.478}, "sites": [["Rb", "1a", 0, 0, 0], ["Ag", "1d", "1/3", "2/3", 0.5], ["Ti", "1f", "2/3", "1/3", 0.5], ["F", "6l", 0.4134, 0.0693, 0.6951]], "relaxed_in": "r²SCAN", "starting_structure": "a calculated one from the Alexandria database"}, "values": {"mean_charges_e": {"Rb": 0.94, "Ag": 0.81, "Ti": 2.54, "F": -0.72}, "mean_basin_volumes_Å3": {"Rb": 27.9, "Ag": 21.7, "Ti": 6.5, "F": 16.8}}, "ground_state": {"method": "r²SCAN", "program": "our DFT code", "energy_above_hull_meV_per_atom": 33, "magnetic_order": "none"}, "notes_on_the_results": {"notes": ["The basins leave out 7% of the cell, where the density is under 0.001 electrons per bohr³.", "The remaining notes are on the crystal's structure and ground state.", "The crystal's relaxation began in space group C2 with 9 atoms in the primitive cell, and ended within 0.03 Å of the higher symmetry of space group P312."]}, "run_times": {"this_property": ["Our DFT code, r²SCAN single point with Bader charges (9 atoms, 240 k-points): 27 s on 4 vCPUs (Intel Xeon)."]}}